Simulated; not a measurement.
{"formula": "Sc2AuAl3", "space_group": "R-3m", "property": "Mössbauer parameters", "of": {"nucleus": "197Au"}, "method": {"name": "r²SCAN", "program": "dft", "known_error": "Those of linear gold(I) were 11 to 38% too small, and those of square-planar gold(III) up to 1.9 mm/s off, most of all where the measured one is near zero. These runs use the DFT code's usual PAW data, as the ground state did."}, "notes": ["The hyperfine field rests on the calculated magnetic order, leaves out its orbital and dipolar parts, which can be as large, and isn't given as a value. It has hardly been tested at this nucleus, and may be several times off.", "Spin–orbit coupling is left out, which can move the gradients at and beside Au. In our tests it moved some heavy elements' by next to nothing, and Bi's in Bi₂Se₃ by over half.", "The gradients are those of the magnetic state, whose order, uneven filling of the orbitals or slight distortion can give a site a gradient or an asymmetry that the structure's symmetry forbids.", "The line was fitted to shifts from −1.47 to +2.45 mm/s, so one outside that range may be further off."], "caution": "The crystal's structure or ground state is in some doubt; see the notes after the results.", "structure": {"cell": {"a": 5.366, "c": 12.899}, "sites": [["Sc", "6c", 0, 0, 0.3758], ["Au", "3a", 0, 0, 0], ["Al", "9d", 0.5, 0, 0.5]], "relaxed_in": "r²SCAN", "starting_structure": "a calculated one from the Alexandria database"}, "values": {"sites": {"Au": {"isomer_shift_mm_per_s": null, "quadrupole_splitting_mm_per_s": 0.76, "Vzz_1e21_V_per_m2": 7.16, "asymmetry": 0, "Vzz_axis": "along c", "contact_hyperfine_field_T": null}}}, "ground_state": {"method": "r²SCAN", "program": "dft", "energy_above_hull_meV_per_atom": 19, "magnetic_order": "ferromagnetic", "kind_of_order_is_decided_in_this_method": false}, "notes_on_the_results": {"notes": ["The parameters are for atoms at rest. Velocities are for the γ ray of 77.3 keV. The splitting has the sign of eQVzz, for the ground level's tabulated quadrupole moment Q of +547 mb (Stone, IAEA, INDC(NDS)-0833, 2021).", "At Au the isomer shift comes out as +4.39 mm/s.", "At Au the calculation gives a contact hyperfine field of −3.6 T, counted as positive along the crystal's net spin moment.", "By Löwdin's projections in the DFT code, Au's d orbitals hold 9.53 electrons, and dxy + dx²−y² − (dxz + dyz)/2 − dz² is +0.04, with z along the axis of Vzz. These counts move charge from anions to cations, so they compare only between sites with like neighbours, and to about 0.03 electron. A positive imbalance makes Vzz more positive, but uneven p orbitals, which aren't counted, often outweigh it.", "The isomer shift is against a source in Pt, from the density at the nucleus by a straight line that is fitted to the measured shifts of 12 sites. It misses those by nearly a fifth of their range, so the shift isn't given as a value.", "The remaining notes are on the crystal's structure and ground state.", "The magnetic order is undecided, since the lowest states are too close to rank with confidence. DFT often gives a metal weak moments that the real one lacks, so this one's may not be real."]}, "run_times": {"this_property": ["r²SCAN single point with electric field gradients (12 atoms, 864 k-points, spin-polarised): 1.8 min on 4 vCPUs (Intel Xeon).", "r²SCAN single point with electric field gradients on a coarser k-mesh as a check (12 atoms, 500 k-points, spin-polarised): 66 s on 4 vCPUs (Intel Xeon).", "r²SCAN single point (12 atoms, 512 k-points, spin-polarised): 24 s on 16 vCPUs (AMD EPYC).", "Together these used 18 vCPU-minutes."]}}